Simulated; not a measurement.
{"formula": "Ca2VO4", "space_group": "Pbam", "property": "lattice thermal conductivity", "of": {"temperature_K": 300}, "method": {"name": "harmonic phonons by finite displacements in r²SCAN+U", "program": "Our DFT code for the forces and phonopy 4.13 for the interpolation, with our own scripts for the force constants and sums", "known_error": "In our tests of r²SCAN, 11 of 136 crystals with a measured structure had an imaginary mode, and in 7 crystals whose lowest mode was at 20i to 73i cm⁻¹, VASP's lay within 9 cm⁻¹ of it."}, "notes": ["The remaining notes are on the crystal's structure and ground state.", "r²SCAN+U can choose the wrong magnetic order, or give one to a crystal that really has none.", "A U can give moments to a compound with one d electron that really has none, as it does the metal SrVO₃, and VO₂, whose ions really pair."], "caution": "Some of these results are doubtful; see the notes after them.", "structure": {"cell": {"a": 5.657, "b": 9.229, "c": 3.188}, "sites": [["Ca", "4g", 0.0807, 0.3203, 0], ["V", "2b", 0, 0, 0.5], ["O", "4g", 0.2173, 0.0499, 0], ["O", "4h", 0.1223, 0.8149, 0.5]], "relaxed_in": "r²SCAN+U (U = 1 eV on V)", "starting_structure": "a calculated one from the Open Quantum Materials Database"}, "values": {"conductivity_W_per_m_K": null}, "ground_state": {"method": "r²SCAN+U", "program": "our DFT code", "energy_above_hull_meV_per_atom": 24, "magnetic_order": "ferromagnetic", "kind_of_order_is_decided_in_this_method": false}, "notes_on_the_results": {"notes": ["No conductivity was calculated, since the Boltzmann equation needs every phonon to be real.", "There are imaginary modes at 8 of the 9 wavevectors that were calculated. The lowest calculated mode is 108i cm⁻¹ at Γ. It has 72% of its kinetic energy on V and 19% on O, and moves the atoms mostly along c. V moves furthest. So the crystal would distort at 0 K, unless zero-point motion prevents it. Heat can make such a structure stable, which harmonic phonons can't show.", "The remaining notes are on the crystal's structure and ground state.", "Another structure of this formula, one built by analogy with a form of Ca₂MnO₄, in space group I4_1/acd, lies 12 meV per atom below the crystal.", "The magnetic order is undecided, since the lowest states are too close to rank with confidence."]}, "run_times": {"this_property": ["Our DFT code, r²SCAN+U single point (14 atoms, 192 k-points, spin-polarised): 39 s on 4 vCPUs (AMD EPYC).", "Our DFT code, r²SCAN+U single point, 84 runs (spin-polarised): from 23 s (14 atoms, 192 k-points) to 2.9 min (56 atoms, 48 k-points) on 16 vCPUs (AMD EPYC), summing to 1.8 h.", "Our DFT code, PBEsol+U single point, 5 runs (14 atoms, spin-polarised): from 10 s (30 k-points, light settings) to 14 s (60 k-points) on 4 vCPUs (AMD EPYC), summing to 61 s.", "Our DFT code, PBEsol+U search for the lowest filling of the orbitals, 2 runs (14 atoms, 20 k-points, spin-polarised, light settings): 7 to 22 s each on 4 vCPUs (AMD EPYC).", "Our DFT code, PBEsol+U relaxation (14 atoms, 60 k-points, spin-polarised, 6 steps): 23 s on 4 vCPUs (AMD EPYC).", "Our DFT code, PBEsol+U single point with band energies, 3 runs (14 atoms, 240 k-points, spin-polarised): from 10 s (bands at 35 k-points) to 15 s (bands at 89 k-points) on 16 vCPUs (AMD EPYC), summing to 37 s.", "Our DFT code, PBEsol+U DFPT permittivity and Born charges with their ground state (14 atoms, 135 k-points, spin-polarised): 2.2 min on 16 vCPUs (AMD EPYC).", "phonopy, phonon spectrum and thermal properties from given force constants (14 atoms): 4 s on 4 vCPUs (AMD EPYC).", "phonopy, phonon density of states from given force constants (14 atoms): 3 s on 4 vCPUs (AMD EPYC).", "Together these used 30 vCPU-hours."]}}